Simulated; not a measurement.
{"formula": "Sr2ScAg3Sn4", "space_group": "P-4m2", "property": "electric field gradients and quadrupole couplings", "method": {"name": "r²SCAN", "program": "dft", "known_error": "In our tests on 74 crystals, 83 quadrupole couplings of various elements lay typically 10% from the measured ones, and within 25% four times in five, though small ones can be far off."}, "notes": ["The gradients are for atoms at rest. Vzz is the tensor's principal value of largest size. A coupling is the size of eQVzz/h, for the isotope's tabulated quadrupole moment Q (Stone, IAEA, INDC(NDS)-0833, 2021). A site's number counts its element's sites in the structure's order.", "Spin–orbit coupling is left out, which can move the gradients at and beside Sn. In our tests it moved some heavy elements' by next to nothing, and Bi's in Bi₂Se₃ by over half."], "caution": "Some of these results are doubtful; see the notes after them.", "values": {"sites": {"Sr": {"Vzz_1e21_V_per_m2": 2.39, "asymmetry": 0.58, "isotope": "87Sr", "quadrupole_coupling_size_MHz": 17.6, "highest_NQR_line_MHz": 2.86}, "Sc": {"Vzz_1e21_V_per_m2": -1.1, "asymmetry": 0.0, "Vzz_axis": "along c", "isotope": "45Sc", "quadrupole_coupling_size_MHz": 5.88, "highest_NQR_line_MHz": 1.26}, "Ag1": {"Vzz_1e21_V_per_m2": 0.47, "asymmetry": 0.0}, "Ag2": {"Vzz_1e21_V_per_m2": -6.69, "asymmetry": 0.06}, "Sn1": {"Vzz_1e21_V_per_m2": -16.5, "asymmetry": 0.0}, "Sn2": {"Vzz_1e21_V_per_m2": -17.3, "asymmetry": 0.0}, "Sn3": {"Vzz_1e21_V_per_m2": 18.0, "asymmetry": 0.9}}}, "structure": {"cell": {"a": 4.573, "c": 12.522}, "sites": [["Sr", "2g", 0, 0.5, 0.254], ["Sc", "1a", 0, 0, 0], ["Ag", "1b", 0.5, 0.5, 0], ["Ag", "2g", 0, 0.5, 0.6403], ["Sn", "1c", 0.5, 0.5, 0.5], ["Sn", "1d", 0, 0, 0.5], ["Sn", "2g", 0, 0.5, 0.8585]], "relaxed_in": "r²SCAN", "starting_structure": "a calculated one from the Alexandria database"}, "ground_state": {"method": "r²SCAN", "program": "dft", "energy_above_hull_meV_per_atom": 36, "magnetic_order": "none"}, "notes_on_the_results": {"notes": ["At Sr, Ag1, Ag2, Sn1, Sn2 and Sn3, a coarser mesh of k-points may change the gradient by up to a quarter, or by 0.04 × 10²¹ V/m² where it is small.", "Where the asymmetry is near 1, Vzz's sign and axis say little."]}, "run_times": {"this_property": ["r²SCAN single point with electric field gradients, 2 runs (10 atoms): 18 s (726 k-points) and 26 s (1,568 k-points) on 16 vCPUs (AMD EPYC)."]}}